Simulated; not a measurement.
{"formula": "HfPd9Sb2", "space_group": "P4/mmm", "property": "relaxed structure and formation energy", "method": {"name": "r²SCAN", "program": "dft", "known_error": "On alloys and other crystals with few anions or none in our tests, it missed measured formation enthalpies by 0.05 eV per atom and volumes by 1.5% on average. Its competing phases and elements may have used any of our builds. Put on one zero, their energies agreed within 0.13 meV per atom in nine of ten, but about one magnetic run in fifty ended in another state."}, "notes": ["A learned potential took the relaxation's first steps, and DFT finished it. No distortion of lower symmetry was looked for, except any that an order of spins or orbitals brings, so the crystal may be unstable against one.", "The values with spin–orbit coupling rest on a further run, with no atom moved. All the others leave it out.", "The hull is built from a list of measured and predicted phases of these elements, in the same method. Most of those were relaxed by a learned potential and then loosely by DFT, which in a few left the potential's cell as it was.", "In our tests the cohesive energies of 22 transition metals missed by 0.4 eV per atom on average, and a compound carries its elements' errors in proportion.", "The states at the Fermi level are averaged over about 0.1 eV.", "A label such as Pd1 counts that element's sites, in the structure's order.", "The formation energy is relative to hcp Hf, fcc Pd (ferromagnetic in r²SCAN, unlike the real metal; the moments lower that metal by about 10 meV per Pd atom) and rhombohedral Sb.", "Our list of phases has no other structure of this formula, so none was compared."], "structure": {"cell": {"a": 4.012, "c": 12.008}, "sites": [["Hf", "1a", 0, 0, 0], ["Pd", "1c", 0.5, 0.5, 0], ["Pd", "2e", 0, 0.5, 0.5], ["Pd", "2h", 0.5, 0.5, 0.3323], ["Pd", "4i", 0, 0.5, 0.1623], ["Sb", "2g", 0, 0, 0.3345]], "relaxed_in": "r²SCAN", "before_relaxation": {"source": "a calculated one from the Alexandria database", "space_group": "P4/mmm", "cell": {"a": 4.045, "c": 12.111}, "sites": [["Hf", "1a", 0, 0, 0], ["Pd", "1c", 0.5, 0.5, 0], ["Pd", "2e", 0, 0.5, 0.5], ["Pd", "2h", 0.5, 0.5, 0.3319], ["Pd", "4i", 0, 0.5, 0.1618], ["Sb", "2g", 0, 0, 0.3339]]}}, "values": {"formation_energy_eV_per_atom": -0.534, "energy_above_hull_meV_per_atom": 46, "cohesive_energy_eV_per_atom": 4.56, "band_gap_eV": 0.0, "states_at_fermi_level_per_eV_per_atom": 0.53, "unenhanced_sommerfeld_coefficient_mJ_per_K2_per_mol_of_atoms": 1.24, "density_g_per_cm3": 11.86, "volume_Å3_per_atom": 16.1, "magnetic_order": "none", "formation_energy_with_spin_orbit_eV_per_atom": -0.529, "band_gap_with_spin_orbit_eV": 0.0, "states_at_fermi_level_with_spin_orbit_per_eV_per_atom": 0.49, "dimensions_of_bonding": 3, "is_polar": false, "nearest_neighbours_Å": {"Hf–Pd": 2.8, "Pd–Pd": 2.8, "Pd–Sb": 2.82}, "neighbours": {"Hf": "12 Pd (8 at 2.80 and 4 at 2.84 Å) [cuboctahedron]", "Pd1": "8 Pd at 2.80 Å and 4 Hf at 2.84 Å [cuboctahedron]", "Pd2": "4 Sb at 2.82 Å and 8 Pd at 2.84 Å [cuboctahedron]", "Pd3": "4 Sb at 2.84 Å and 8 Pd (4 at 2.84 and 4 at 2.86 Å) [cuboctahedron]", "Pd4": "2 Hf at 2.80 Å, 8 Pd (2 at 2.80, 4 at 2.84 and 2 at 2.86 Å) and 2 Sb at 2.88 Å [cuboctahedron]", "Sb": "12 Pd (4 at 2.82, 4 at 2.84 and 4 at 2.88 Å) [cuboctahedron]"}, "shortest_distances_of_other_pairs_Å": {"Sb–Sb": 3.97}, "lowest_mixture_of_other_formulas": [{"formula": "Pd20Sb7", "space_group": "R-3", "share_of_atoms": 0.643, "formation_energy_eV_per_atom": -0.439, "structure_is_from": "the Materials Project"}, {"formula": "HfPd3", "space_group": "P6_3/mmc", "share_of_atoms": 0.286, "formation_energy_eV_per_atom": -0.881, "structure_is_from": "the Materials Project"}, {"formula": "HfPd5", "space_group": "Cmmm", "share_of_atoms": 0.071, "formation_energy_eV_per_atom": -0.64, "structure_is_from": "the Materials Project"}], "energy_above_that_mixture_meV_per_atom": 46}, "notes_on_the_results": {"notes": ["No lower state came from starting with parallel or opposed spins."]}, "run_times": {"relaxation_and_ground_state": ["The learned potential PET-MAD, first guess at the structure, which DFT may not use (12 atoms): 12 s on 4 vCPUs (AMD EPYC).", "r²SCAN single point, 9 runs (12 atoms): from 10 s (144 k-points, light settings) to 53 s (144 k-points, spin-polarised, light settings) on 4 vCPUs (Intel Xeon), summing to 4.5 min.", "r²SCAN single point, 2 runs (24 atoms, 72 k-points, spin-polarised, light settings): 9 to 18 s each on 16 vCPUs (AMD EPYC).", "r²SCAN relaxation (12 atoms, 243 k-points, 6 steps): 6 s on 16 vCPUs (AMD EPYC).", "r²SCAN single point with band energies (12 atoms, 256 k-points, bands at 115 k-points): 11 s on 16 vCPUs (AMD EPYC).", "r²SCAN single point with density of states (12 atoms, 147 k-points, 1,176-point k-mesh for the density of states): 10 s on 16 vCPUs (Intel Xeon).", "r²SCAN+SOC single point with density of states (12 atoms, 147 k-points, 1,176-point k-mesh for the density of states): 33 s on 16 vCPUs (Intel Xeon).", "Together these used 42 vCPU-minutes."]}}